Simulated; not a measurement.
{"material": "amorphous SiO₂/largely crystalline HfO₂ with an oxide layer of 50% Ra and 50% Yb", "family": "dipole layers between amorphous silica and largely crystalline hafnia", "design": {"dopant": "Yb", "codopant": "Ra", "share": 50}, "added_cations_1e14_per_cm2": {"Ra": 3.63, "Yb": 3.63}, "method": "Learned potentials made this structure. NEP89 quenched the two films, and PET-MAD relaxed them, and then, with every mass set to 25 u, melted the middle of the stack at 5000 K, held it at 3200 K for 4.5 ps, cooled it to 1400 K in 9 ps and then to 100 K, and relaxed it. r²SCAN in VASP at 420 eV (PAW, Γ point, dipole correction) then relaxed it for up to 12 steps, towards 0.12 eV/Å. Atoms tagged 0 stayed where the potentials put them, and those tagged 2 moved as one body. A threshold shift is the vacuum step of a blank, which is the same stack with a layer of HfO₂, less this stack's. The learned potential is poor for open 4f shells, so it melted Lu in place of Yb, and only the DFT relaxation tells the two apart. There Yb is trivalent, with its 4f electrons held in the core, so their levels are left out of the gap. Our DFT code has no PAW file of Eu, Gd or Yb with 4f in the core, so VASP calculated these cells. The undoped ones are our DFT code's.", "check_against_measurements": "This method missed its check: for six elements, differences between mean shifts were 0.32 V off, where 0.25 was allowed and predicting no change gives 0.44. That supports a large change's direction, and not its size. The other quantities are unchecked. No measured shift was compared for Ra. No measured shift was compared for Yb.", "limits": "There is no silicon channel, gate metal or fixed charge, and the layer was put at the interface by hand. The potentials have no explicit long-range electrostatics. PET-MAD's energies favour large dipoles more than r²SCAN's do, so it probably exaggerates differences between layers. The slab's free faces can set its gap. The melt's height is fixed by an assumed volume for each oxide, which the added thickness mostly repeats.", "note": "This is one small glass. Its step scatters from glass to glass by 0.6 to 1.2 V, depending on the layer, so only the mean of many is a prediction. A state's shares are of its weight inside VASP's PAW spheres, and another division would give other shares.", "zero_of_the_shifts": "The blank only adds HfO₂ to HfO₂, which should shift nothing, yet its vacuum step lies 0.26 ± 0.05 V from that of the stack with no layer, for an unknown cause. So the zero of these shifts is unsure by about that much, and those from the blank were mostly more negative than the measured ones.", "threshold_shift_of_all_cells_V": {"mean": -0.791, "standard_error": 0.085, "cells": 128, "mean_from_the_stack_with_no_layer": -0.526}, "r2SCAN": {"vacuum_step_hafnia_less_silica_eV": -0.373, "slab_gap_eV": 3.76, "highest_filled_state_shares": {"O": 0.9, "Si": 0.0, "Hf": 0.09, "Yb": 0.0, "Ra": 0.0}, "lowest_empty_state_shares": {"O": 0.33, "Si": 0.09, "Hf": 0.4, "Yb": 0.12, "Ra": 0.06}, "threshold_shift_V": -0.634, "largest_force_left_eV_per_angstrom": 0.17, "dopants": {"Ra": {"effective_coordination_number": 5.67, "oxygen_bond_angstrom": 2.77, "share_of_its_oxygens_on_Si": 0.14, "share_of_its_oxygens_on_Hf": 0.86}, "Yb": {"effective_coordination_number": 4.7, "oxygen_bond_angstrom": 2.162, "share_of_its_oxygens_on_Si": 0.21, "share_of_its_oxygens_on_Hf": 0.79}}, "Si_O_Si_bridges": 45, "oxygens_on_one_Si": 6, "O_O_bonds": 0}, "structure_from_the_learned_potentials": {"cell_angstrom": [10.5, 10.5, 30.0], "elements": "O Si O Si O O O O O O Si O Si O O O O Si O Si O O O Si O O Si O O O O Si Si Si O O Si O Si O O O O O O O Si Si Si O Si O Si Si O Si O O O O Si O Si Si O O O O O O Si O O Hf O O Hf Hf Hf Hf O Hf O O Hf O Hf Hf Hf Hf O Hf O O O Hf O O Hf Hf O O O O O O O O O O O Hf Hf O O O O O Hf O Hf Hf O Hf Hf O O O Hf O O O O O O O Hf O O O O O O O Yb O Yb O O Ra O Ra O Ra O O O O Yb Ra O Yb", "tags": "011100111010010010100100011001100000111000110001110100000111101111111011211212222112122221111221122112222122121211212221211211122221121111121211111111111111111111", "positions_angstrom": [[3.092, 1.121, 7.826], [0.129, 8.54, 11.538], [5.173, 5.984, 10.271], [5.736, 9.054, 10.888], [2.183, 6.984, 6.035], [3.866, 6.94, 8.076], [1.725, 2.373, 9.636], [9.952, 7.592, 10.464], [3.794, 1.765, 11.238], [9.058, 6.115, 8.744], [2.818, 9.427, 11.032], [5.565, 9.463, 7.668], [1.804, 0.98, 8.792], [0.378, 5.124, 10.332], [3.583, 2.873, 6.012], [0.832, 9.074, 6.674], [9.15, 1.804, 10.505], [8.568, 6.41, 7.234], [2.109, 10.357, 9.907], [7.041, 9.083, 8.23], [3.903, 4.361, 8.309], [10.246, 8.112, 13.072], [1.005, 6.893, 8.347], [4.42, 4.039, 6.795], [9.868, 6.897, 6.345], [6.028, 7.91, 11.995], [5.495, 1.658, 11.425], [9.535, 0.22, 5.666], [8.294, 2.97, 8.295], [9.346, 1.024, 13.13], [4.201, 8.882, 10.393], [8.001, 0.454, 6.198], [0.483, 0.132, 6.4], [3.167, 1.306, 6.221], [6.786, 10.088, 5.46], [8.024, 4.979, 6.611], [1.683, 5.241, 11.291], [6.418, 5.318, 12.473], [7.918, 4.695, 12.402], [7.524, 7.674, 7.476], [7.779, 2.079, 6.02], [0.487, 0.898, 7.847], [6.921, 8.943, 9.812], [8.956, 5.94, 12.601], [7.997, 10.326, 7.728], [5.934, 3.531, 7.002], [3.774, 6.914, 6.431], [8.015, 2.834, 9.936], [2.243, 2.369, 11.151], [1.72, 8.297, 11.337], [7.532, 3.424, 6.944], [4.073, 6.513, 12.87], [3.947, 5.738, 9.182], [5.308, 9.598, 6.071], [4.627, 8.132, 5.72], [0.841, 7.464, 6.823], [4.285, 0.281, 5.654], [6.469, 2.258, 10.288], [3.087, 9.984, 12.552], [1.037, 1.594, 11.989], [9.96, 1.042, 11.665], [4.343, 5.45, 5.967], [10.421, 6.417, 9.47], [5.34, 6.359, 11.893], [8.12, 4.156, 10.852], [1.168, 5.925, 12.682], [2.291, 3.827, 11.818], [2.734, 5.861, 10.256], [5.817, 0.044, 11.544], [1.712, 0.873, 5.589], [10.25, 6.47, 13.389], [5.537, 2.066, 12.983], [3.824, 3.04, 22.533], [6.53, 6.64, 16.985], [6.47, 10.249, 19.35], [9.024, 8.287, 24.487], [10.266, 1.25, 17.632], [10.321, 3.035, 24.116], [2.41, 8.288, 23.015], [5.073, 3.036, 24.117], [6.544, 10.036, 22.725], [6.25, 2.989, 20.516], [10.215, 0.08, 15.88], [9.073, 6.535, 22.53], [8.426, 10.078, 20.243], [9.024, 1.289, 24.487], [10.321, 6.535, 24.115], [10.322, 10.035, 24.116], [7.658, 1.286, 23.012], [1.293, 9.989, 20.064], [2.321, 8.09, 15.792], [3.41, 7.958, 17.513], [7.822, 1.537, 20.834], [9.073, 10.035, 22.53], [3.775, 8.289, 24.491], [7.06, 1.202, 17.94], [10.242, 5.306, 20.044], [3.774, 4.792, 24.491], [2.408, 4.789, 23.016], [4.439, 6.44, 20.497], [7.622, 7.956, 16.058], [0.965, 4.786, 24.538], [3.774, 1.289, 24.49], [9.024, 4.788, 24.488], [1.296, 6.538, 22.726], [10.376, 6.095, 14.925], [9.074, 3.036, 22.529], [6.218, 8.285, 24.535], [5.085, 1.476, 20.885], [6.546, 3.035, 22.727], [0.675, 2.733, 18.689], [5.072, 10.035, 24.116], [3.983, 0.936, 13.677], [7.86, 8.271, 20.943], [6.217, 1.286, 24.538], [1.891, 6.797, 18.258], [1.295, 3.036, 22.728], [1.296, 10.038, 22.727], [7.659, 4.786, 23.012], [7.149, 1.441, 15.997], [2.408, 1.287, 23.016], [8.572, 6.456, 20.314], [5.214, 8.189, 20.897], [7.658, 8.286, 23.012], [4.691, 10.025, 20.437], [10.276, 8.185, 19.925], [7.854, 4.565, 20.842], [3.824, 10.037, 22.532], [5.072, 6.535, 24.116], [6.544, 6.536, 22.725], [3.824, 6.539, 22.531], [8.738, 10.384, 18.225], [1.154, 10.357, 18.162], [0.966, 8.286, 24.539], [2.339, 8.246, 20.862], [4.76, 10.016, 14.679], [1.216, 6.659, 20.109], [5.251, 4.689, 20.606], [2.587, 5.293, 20.734], [0.966, 1.285, 24.54], [10.194, 0.692, 20.279], [6.217, 4.785, 24.538], [4.808, 7.44, 16.048], [2.563, 1.895, 14.577], [3.777, 8.118, 14.312], [10.312, 2.763, 15.878], [0.467, 1.328, 14.49], [7.779, 6.641, 18.577], [8.177, 3.626, 13.546], [3.093, 2.959, 19.412], [10.136, 10.015, 11.182], [7.496, 9.834, 14.35], [5.851, 2.62, 18.595], [1.807, 4.6, 15.575], [4.657, 6.619, 18.466], [8.591, 2.481, 18.252], [2.502, 0.865, 20.806], [3.663, 9.527, 18.76], [8.12, 3.346, 15.599], [10.098, 8.111, 16.89], [7.016, 4.946, 16.252], [9.605, 3.028, 20.217]]}, "structure_after_r2SCAN": {"cell_angstrom": [10.5, 10.5, 30.0], "elements": "O Si O Si O O O O O O Si O Si O O O O Si O Si O O O Si O O Si O O O O Si Si Si O O Si O Si O O O O O O O Si Si Si O Si O Si Si O Si O O O O Si O Si Si O O O O O O Si O O Hf O O Hf Hf Hf Hf O Hf O O Hf O Hf Hf Hf Hf O Hf O O O Hf O O Hf Hf O O O O O O O O O O O Hf Hf O O O O O Hf O Hf Hf O Hf Hf O O O Hf O O O O O O O Hf O O O O O O O Yb O Yb O O Ra O Ra O Ra O O O O Yb Ra O Yb", "tags": "011100111010010010100100011001100000111000110001110100000111101111111011211212222112122221111221122112222122121211212221211211122221121111121211111111111111111111", "positions_angstrom": [[3.092, 1.121, 7.826], [0.182, 8.496, 11.604], [5.224, 5.959, 10.21], [5.755, 9.072, 10.889], [2.183, 6.984, 6.035], [3.866, 6.94, 8.076], [1.734, 2.391, 9.584], [10.027, 7.558, 10.498], [3.878, 1.794, 11.047], [9.058, 6.115, 8.744], [2.848, 9.461, 11.033], [5.565, 9.463, 7.668], [1.804, 0.98, 8.792], [0.438, 5.081, 10.289], [3.583, 2.873, 6.012], [0.832, 9.074, 6.674], [9.215, 1.749, 10.469], [8.568, 6.41, 7.234], [2.105, 10.335, 9.875], [7.041, 9.083, 8.23], [3.903, 4.361, 8.309], [10.298, 8.039, 13.127], [1.005, 6.893, 8.347], [4.42, 4.039, 6.795], [9.868, 6.897, 6.345], [6.05, 7.915, 11.981], [5.54, 1.681, 11.343], [9.535, 0.22, 5.666], [8.294, 2.97, 8.295], [9.481, 1.077, 13.139], [4.226, 8.907, 10.378], [8.001, 0.454, 6.198], [0.483, 0.132, 6.4], [3.167, 1.306, 6.221], [6.786, 10.088, 5.46], [8.024, 4.979, 6.611], [1.735, 5.229, 11.276], [6.55, 5.335, 12.384], [8.026, 4.665, 12.354], [7.524, 7.674, 7.476], [7.779, 2.079, 6.02], [0.487, 0.898, 7.847], [6.937, 8.93, 9.804], [9.099, 5.853, 12.608], [7.997, 10.326, 7.728], [5.934, 3.531, 7.002], [3.774, 6.914, 6.431], [8.086, 2.8, 9.926], [2.328, 2.377, 11.076], [1.781, 8.324, 11.402], [7.532, 3.424, 6.944], [4.163, 6.435, 12.796], [3.947, 5.738, 9.182], [5.308, 9.598, 6.071], [4.627, 8.132, 5.72], [0.841, 7.464, 6.823], [4.285, 0.281, 5.654], [6.538, 2.247, 10.213], [3.162, 10.118, 12.491], [1.13, 1.577, 11.908], [10.036, 1.024, 11.656], [4.343, 5.45, 5.967], [10.433, 6.387, 9.48], [5.424, 6.327, 11.83], [8.22, 4.135, 10.803], [1.251, 5.934, 12.63], [2.377, 3.821, 11.746], [2.76, 5.907, 10.247], [5.872, 0.066, 11.508], [1.712, 0.873, 5.589], [10.378, 6.38, 13.434], [5.58, 2.139, 12.879], [4.491, 2.9, 22.337], [6.981, 6.611, 16.879], [7.114, 10.071, 19.244], [9.692, 8.147, 24.292], [10.846, 1.153, 17.506], [10.988, 2.895, 23.92], [3.077, 8.148, 22.819], [5.74, 2.896, 23.922], [7.212, 9.896, 22.53], [6.893, 2.853, 20.346], [10.827, 0.115, 15.757], [9.741, 6.395, 22.334], [9.097, 9.941, 20.097], [9.691, 1.149, 24.292], [10.988, 6.395, 23.92], [10.99, 9.895, 23.921], [8.326, 1.146, 22.816], [1.93, 9.876, 19.885], [2.742, 7.956, 15.757], [3.924, 7.891, 17.399], [8.465, 1.389, 20.683], [9.74, 9.895, 22.335], [4.443, 8.149, 24.295], [7.651, 1.026, 17.846], [10.826, 5.225, 19.821], [4.442, 4.652, 24.296], [3.076, 4.649, 22.82], [5.036, 6.297, 20.314], [8.059, 7.908, 15.962], [1.633, 4.646, 24.342], [4.442, 1.149, 24.294], [9.692, 4.648, 24.293], [1.963, 6.398, 22.531], [10.534, 5.966, 14.948], [9.742, 2.896, 22.334], [6.885, 8.145, 24.34], [5.763, 1.326, 20.751], [7.214, 2.895, 22.531], [1.283, 2.737, 18.401], [5.74, 9.895, 23.921], [4.151, 0.941, 13.662], [8.511, 8.134, 20.768], [6.884, 1.146, 24.343], [2.452, 6.696, 18.182], [1.963, 2.896, 22.533], [1.963, 9.898, 22.532], [8.327, 4.646, 22.816], [7.598, 1.305, 15.927], [3.075, 1.147, 22.82], [9.139, 6.314, 20.116], [5.829, 8.034, 20.719], [8.326, 8.146, 22.817], [5.329, 9.887, 20.301], [10.922, 8.15, 19.794], [8.488, 4.418, 20.664], [4.491, 9.897, 22.336], [5.739, 6.395, 23.92], [7.212, 6.396, 22.53], [4.492, 6.399, 22.336], [9.361, 10.27, 18.1], [1.759, 10.279, 18.004], [1.634, 8.146, 24.344], [2.976, 8.12, 20.705], [4.981, 10.002, 14.575], [1.793, 6.565, 20.022], [5.883, 4.563, 20.389], [3.194, 5.181, 20.558], [1.634, 1.145, 24.344], [10.85, 0.63, 20.082], [6.884, 4.645, 24.342], [5.282, 7.47, 15.92], [2.802, 1.951, 14.583], [4.13, 8.042, 14.263], [10.516, 2.779, 15.787], [0.727, 1.478, 14.348], [8.338, 6.488, 18.407], [8.246, 3.54, 13.444], [3.763, 2.796, 19.28], [10.16, 9.967, 11.244], [7.742, 9.721, 14.219], [6.442, 2.451, 18.451], [1.877, 4.583, 16.178], [5.231, 6.58, 18.305], [9.154, 2.325, 18.22], [3.152, 0.712, 20.655], [4.241, 9.433, 18.653], [8.387, 3.279, 15.49], [10.593, 8.124, 16.758], [7.266, 4.886, 16.122], [10.231, 2.908, 20.04]]}, "run_times": ["melt and quench of 2 cells with the learned potential PET-MAD, 64 runs (162 atoms): 2,057 to 6,083 s each on 4 vCPUs (AMD EPYC, Intel Xeon).", "r²SCAN relaxation in VASP, 128 runs (162 atoms): 1,213 to 7,098 s each on 16 vCPUs (AMD EPYC, Intel Xeon).", "HSE06 single point in VASP, 4 runs (162 atoms): 1,849 to 2,240 s each on 16 vCPUs (AMD EPYC, Intel Xeon)."]}